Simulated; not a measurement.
{"formula": "Ba6NiIn2", "space_group": "P2_1/c", "property": "orbital make-up of the electronic states", "method": {"name": "r²SCAN, with Löwdin's projections of the states", "program": "our DFT code", "known_error": "In our tests on 61 crystals, our DFT code and VASP agreed within 0.05 eV on a centre and 1 point on a share nine times in ten, but another choice of orbitals often changes a share by 10 to 60% of itself, and typically moves a centre by 0.1 eV, or by 0.3 for an early metal's d and 0.7 for a metal's p."}, "notes": ["Our DFT code projects the states on free atoms' orbitals, made orthogonal by Löwdin's method, and our own script averages over energy, so counts and shares are approximate.", "A shell's centre is the mean energy of the middle 80% of its filled states, over all its element's atoms, and its marks are the means around their 10% and 90% points. Its count includes its share of the bonds, so a formally empty shell has one too.", "Energies are from the Fermi level, and states are counted down to −12 eV, or −17 for Ba 5p, In 5s and In 5p. A shell may have gaps between its marks, so its centre is a mean and needn't be a level. Weight in a distant band can pull a mark far out, and the centre too.", "Densities of states are of both spins, and are converged to about 5%, except beside narrow peaks and in dips. Those at the Fermi level are averaged over about 0.1 eV, so beside a steep edge they take in its tail.", "The rest of the states lies in shells that aren't named, such as most elements' outer s, or in no orbital, as between the atoms. Most metals' empty p shells aren't projected on, so their neighbours' counts and shares take in part of that weight.", "The empty d shell of Ba is projected on for the shares, and not for the counts.", "The d shell of Ba is wide enough to take in part of the neighbours' states, so its weight at the Fermi level can be too high.", "These states are calculated without spin–orbit coupling, which would split Ba 5p and In 5p.", "The remaining notes are on the crystal's structure and ground state.", "r²SCAN can give a metal moments that are too large, or that the real one lacks, and can choose the wrong order."], "structure": {"cell": {"a": 8.036, "b": 8.936, "c": 14.085, "beta": 124.19}, "sites": [["Ba", "4e", 0.1188, 0.1928, 0.4445], ["Ba", "4e", 0.2616, 0.673, 0.4476], ["Ba", "4e", 0.3519, 0.0227, 0.2484], ["Ni", "2a", 0, 0, 0], ["In", "4e", 0.2138, 0.0981, 0.7478]], "relaxed_in": "r²SCAN", "starting_structure": "a calculated one from the Alexandria database"}, "values": {"filled_shells": {"Ba 5p": {"electrons_per_atom": 6.0, "centre_eV": -14.36, "lower_mark_eV": -14.6, "upper_mark_eV": -14.1}, "Ni 3d": {"electrons_per_atom": 9.2, "centre_eV": -1.56, "lower_mark_eV": -1.7, "upper_mark_eV": -1.4}, "In 5s": {"electrons_per_atom": 1.7, "centre_eV": -4.89, "lower_mark_eV": -5.3, "upper_mark_eV": -3.8}, "In 5p": {"electrons_per_atom": 3.3, "centre_eV": -0.75, "lower_mark_eV": -2.7, "upper_mark_eV": -0.2}}, "states_at_the_fermi_level_per_eV_per_atom": 0.61, "mean_states_per_eV_per_atom_in_ranges_from_the_fermi_level": {"−1.5 to 0 eV": 1.07, "−0.3 to 0 eV": 0.72, "0 to 0.3 eV": 0.73, "0 to 1.5 eV": 1.29}, "shares_at_the_fermi_level_percent": {"Ba 5d": 50, "In 5p": 35, "Ni 3d": 2, "In 5s": 1, "the rest": 12}, "states_at_the_fermi_level_per_eV_per_atom_of_its_element": {"Ba 5d": 0.46, "Ni 3d": 0.13, "In 5s": 0.019, "In 5p": 0.97}}, "ground_state": {"method": "r²SCAN", "program": "our DFT code", "energy_above_hull_meV_per_atom": 81, "magnetic_order": "ferromagnetic"}, "notes_on_the_results": {"notes": ["Within 1.5 eV of the Fermi level the density of states, per eV and atom and averaged over about 0.1 eV, is highest (3.49) at the lower end of that range. Within 1.5 eV of the Fermi level it is lowest (0.59) at −0.10 eV."]}, "run_times": {"this_property": ["Our DFT code, r²SCAN single point with density of states, 2 runs (18 atoms, 60 k-points, 384-point k-mesh for the density of states, spin-polarised): 7.2 to 7.4 min each on 16 vCPUs.", "Of these, the runs added for the analysis of the shells (methods run: r²SCAN) used 2.0 vCPU-hours.", "Of these, the runs added for the analysis of the Fermi level (methods run: r²SCAN) used 1.9 vCPU-hours.", "A calculation may also rest on runs that weren't added for it."]}}